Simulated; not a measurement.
{"formula": "KNaBr2", "space_group": "R-3m", "property": "orbital make-up of the electronic states", "method": {"name": "r²SCAN+rVV10, with Löwdin's projections of the states", "program": "our DFT code", "known_error": "In our tests on 61 crystals, our DFT code and VASP agreed within 0.05 eV on a centre and 1 point on a share nine times in ten, but another choice of orbitals often changes a share by 10 to 60% of itself, and typically moves a centre by 0.1 eV, or by 0.3 for an early metal's d and 0.7 for a metal's p."}, "notes": ["Our DFT code projects the states on free atoms' orbitals, made orthogonal by Löwdin's method, and our own script averages over energy, so counts and shares are approximate.", "A shell's centre is the mean energy of the middle 80% of its filled states, over all its element's atoms, and its marks are the means around their 10% and 90% points. Its count includes its share of the bonds, so a formally empty shell has one too.", "Energies are from the valence-band top, and states are counted down to −17 eV. A shell may have gaps between its marks, so its centre is a mean and needn't be a level. Weight in a distant band can pull a mark far out, and the centre too.", "The shares of the highest filled and the lowest empty state are means over any states that are degenerate with them. Those within 0.3 eV can differ, since a flatter band nearby can outweigh that state.", "These states are calculated without spin–orbit coupling, which would split Br 4p.", "The remaining notes are on the crystal's structure and ground state.", "The gap of a halide in r²SCAN+rVV10 is typically 25 to 35% too narrow, by our tests."], "caution": "Some of these results are doubtful; see the notes after them.", "values": {"filled_shells": {"K 3p": {"electrons_per_atom": 6.0, "centre_eV": -11.52, "lower_mark_eV": -11.7, "upper_mark_eV": -11.4}, "Br 4p": {"electrons_per_atom": 5.8, "centre_eV": -0.69, "lower_mark_eV": -1.4, "upper_mark_eV": -0.2}}, "shares_within_0.3_eV_of_the_valence_band_top_percent": {"Br 4p": 99, "the rest": 1}, "shares_within_0.3_eV_of_the_conduction_band_bottom_percent": {"Br 4p": 2, "the rest": 98}, "shares_of_the_highest_filled_state_percent": {"Br 4p": 99, "the rest": 1}, "shares_of_the_lowest_empty_state_percent": {"the rest": 100}}, "structure": {"cell": {"a": 4.373, "c": 21.778}, "sites": [["K", "3a", 0, 0, 0], ["Na", "3b", 0, 0, 0.5], ["Br", "6c", 0, 0, 0.2411]], "relaxed_in": "r²SCAN+rVV10", "starting_structure": "a calculated one from the Alexandria database"}, "ground_state": {"method": "r²SCAN+rVV10", "program": "our DFT code", "energy_above_hull_meV_per_atom": 13, "magnetic_order": "none"}, "notes_on_the_results": {"notes": ["The highest energy at which K 3p holds most of the states is −11.30 eV, and the next band begins 9.55 eV above that.", "The rest of the states lies in shells that aren't named, such as most elements' outer s, or in no orbital, as between the atoms. At the conduction-band bottom it is so large that the named shells are a poor description. Most metals' empty p shells aren't projected on, so their neighbours' counts and shares take in part of that weight."]}, "run_times": {"this_property": ["Our DFT code, r²SCAN+rVV10 single point with density of states (4 atoms, 7×7×7 k-mesh, 15×15×15 k-mesh for the density of states): 8 s on 16 vCPUs (Intel Xeon)."]}}